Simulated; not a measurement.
{"formula": "LaGaTiO5", "space_group": "C2/c", "property": "Seebeck coefficient against doping and temperature", "of": {"carriers": "electrons"}, "method": {"name": "Boltzmann equation at a constant relaxation time, on HSE06's bands with spin–orbit coupling, as our own script fitted them to its levels and r²SCAN's", "program": "The DFT code and BoltzTraP2 26.3.1", "known_error": "In our only tests with gaps over 1 eV in r²SCAN, on three oxides and TiCoSb, whose gaps reach 2.2 eV, it fell short of all 14 measured coefficients, typically by a third."}, "notes": ["BoltzTraP2 interpolated the bands from 310 k-points that symmetry leaves distinct, and misses further points near the edges by about 2 meV.", "Each mass is that of one parabolic band with as many electrons and the same conductivity or Seebeck coefficient.", "The values without an axis are for grains of all orientations side by side. In so low a symmetry the axes are the conductivity's principal ones, which are found anew at each doping and temperature.", "While one sign of carrier conducts, the coefficient depends on how the relaxation time changes with energy, and not on its length. The second set of values has scattering in proportion to the density of states, which in doped crystals missed measurements by more, nearly always falling short, and sometimes had the wrong sign.", "Doping only moves the Fermi level in the static crystal's bands, which is crude at 10²¹ per cm³. Phonon drag and polarons are left out, and whether the crystal can be so doped or so heated isn't calculated.", "The remaining notes are on the crystal's structure and ground state.", "In a wide-gap oxide of Ti, V, Nb, Ta, Mo or W, the gap in r²SCAN is typically 0 to 15% below the measured edge of absorption, by our tests."], "caution": "Some of these results are doubtful; see the notes after them.", "values": {"net_doping_per_cm3": [1e+18, 1e+19, 1e+20, 1e+21], "seebeck_coefficient_microvolt_per_K": {"300 K": [-562, -366, -193, -116], "600 K": [-729, -531, -341, -183], "900 K": [-803, -605, -409, -224]}, "seebeck_coefficient_with_scattering_by_density_of_states_microvolt_per_K": {"300 K": [-479, -283, -104, -3], "600 K": [-598, -401, -210, -68], "900 K": [-683, -485, -290, -124]}, "seebeck_coefficient_by_axis_microvolt_per_K": {"best conducting": {"300 K": [-576, -380, -210, -129], "600 K": [-749, -552, -360, -195], "900 K": [-815, -616, -420, -230]}, "second": {"300 K": [-540, -343, -161, -57], "600 K": [-663, -465, -274, -120], "900 K": [-741, -543, -348, -172]}, "third": {"300 K": [-528, -331, -152, -54], "600 K": [-657, -460, -269, -122], "900 K": [-763, -565, -371, -209]}}, "conductivity_over_relaxation_time_1e18_per_ohm_m_s": {"300 K": [0.02, 0.2, 1.9, 14], "600 K": [0.015, 0.15, 1.5, 13], "900 K": [0.012, 0.12, 1.2, 11]}, "conductivity_over_relaxation_time_by_axis_1e18_per_ohm_m_s": {"best conducting": {"300 K": [0.04, 0.4, 3.8, 34], "600 K": [0.034, 0.34, 3.4, 32], "900 K": [0.03, 0.3, 3.0, 29]}, "second": {"300 K": [0.013, 0.13, 1.2, 5.1], "600 K": [0.0068, 0.068, 0.63, 3.9], "900 K": [0.0041, 0.041, 0.39, 3.0]}, "third": {"300 K": [0.0078, 0.077, 0.65, 2.7], "600 K": [0.0037, 0.037, 0.34, 2.0], "900 K": [0.0023, 0.022, 0.22, 1.7]}}, "fermi_level_above_the_conduction_band_bottom_eV": {"300 K": [-0.1, -0.04, 0.03, 0.14], "600 K": [-0.28, -0.16, -0.04, 0.1], "900 K": [-0.5, -0.32, -0.14, 0.05]}, "conductivity_mass_in_electron_masses": {"300 K": [1.4, 1.4, 1.5, 2.0], "600 K": [1.9, 1.9, 1.9, 2.2], "900 K": [2.3, 2.3, 2.3, 2.5]}, "seebeck_mass_in_electron_masses": {"300 K": [1.7, 1.7, 1.9, 4.3], "600 K": [3.1, 3.1, 3.3, 4.1], "900 K": [3.7, 3.7, 3.7, 3.9]}, "highest_power_factor_over_relaxation_time_1e10_W_per_m_K2_s": {"300 K": 19, "600 K": 42, "900 K": 56}, "doping_at_that_power_factor_per_cm3": {"300 K": 1e+21, "600 K": 1e+21, "900 K": 1e+21}, "seebeck_coefficient_at_that_power_factor_microvolt_per_K": {"300 K": -116, "600 K": -183, "900 K": -224}, "gap_of_these_bands_eV": 4.55}, "structure": {"cell": {"a": 6.709, "b": 9.115, "c": 7.216, "beta": 112.3}, "sites": [["La", "4e", 0, 0.3304, 0.25], ["Ga", "4e", 0, 0.6842, 0.25], ["Ti", "4a", 0, 0, 0], ["O", "4e", 0, 0.0655, 0.25], ["O", "8f", 0.1034, 0.2029, 0.5965], ["O", "8f", 0.1937, 0.4435, 0.9256]], "relaxed_in": "r²SCAN", "starting_structure": "a calculated one from the Alexandria database"}, "ground_state": {"method": "r²SCAN", "program": "dft", "energy_above_hull_meV_per_atom": 30, "magnetic_order": "none"}, "notes_on_the_results": {"notes": ["The bands are r²SCAN's, corrected by a fit to HSE06's own levels at 40 k-points. Near the edges the fit misses a point that is left out of it by about 5 meV, on average.", "The bands have a gap of 4.55 eV, against a gap of 3.35 eV in r²SCAN with spin–orbit coupling. HSE06 places f bands only roughly, so these results would be unreliable if the narrow f bands of La lay near a band edge, which this calculation doesn't tell.", "Within 0.3 eV of their bottom, the conduction bands have minima at Γ (one valley), at a point near k = (0, 0.61, 0) (2 valleys, 0.17 eV higher) and at Γ (one valley, 0.29 eV higher). Here k is in the reciprocal axes of the conventional cell. Valleys with a barrier of under 15 meV between them count as one.", "The highest power factor is sought among the dopings of 10¹⁷ to 10²¹ per cm³ that give the coefficient the carriers' own sign, and leave the Fermi level within 0.5 eV of the gap. At 300, 600 and 900 K it is still rising at one of those limits."]}, "run_times": {"this_property": ["r²SCAN+SOC single point with band energies, 7 runs (16 atoms, 48 k-points): from 11 s (bands at 5 k-points) to 34 s (bands at 88 k-points) on 16 vCPUs, summing to 2.6 min.", "Gaussian-process model of a hybrid's correction to the bands, 3 runs: 2 s each on 4 vCPUs (AMD EPYC), summing to 6 s.", "HSE06+SOC single point with band energies, 2 runs (16 atoms, 3×3×3 k-mesh, light settings): 1.9 min (bands at 12 k-points) and 2.3 min (bands at 18 k-points) on 16 vCPUs.", "BoltzTraP2, band interpolation and Boltzmann transport (16 atoms, 15 bands, 310 irreducible k-points): 8 s on 4 vCPUs (AMD EPYC).", "BoltzTraP2, band interpolation and search for valleys (16 atoms, 15 bands, 310 irreducible k-points): 4 s on 4 vCPUs (AMD EPYC).", "Together these used 1.8 vCPU-hours."]}}